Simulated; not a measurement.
{"title": "NH₃(g) → NH₂* + H*, at two bonded surface atoms (bare Ga and bare As) on GaAs(110)", "sort": "dissociative adsorption", "process": "epitaxy on GaAs from the vapour, or its doping, pretreatment or contamination", "equation": "NH₃(g) → NH₂* + H*", "surface": "GaAs(110): unreconstructed, and the face of cleavage rather than the usual one of growth. It is clean. The site is two bonded surface atoms (Ga and As), which are bare. In the equation, * marks a group on the surface.", "molecules": ["ammonia"], "series": [{"series": "dissociative adsorption, as the reaction changes (crystal: GaAs; face: (110); cover of the other sites: none; at two bonded surface atoms (bare Ga and bare As))", "what_changes": "the reaction", "here": "NH₃(g) → NH₂* + H*"}, {"series": "dissociative adsorption, as the face changes (reaction: NH₃(g) → NH₂* + H*; crystal: GaAs; cover of the other sites: none)", "what_changes": "the face", "here": "(110), at two bonded surface atoms (bare Ga and bare As)"}, {"series": "dissociative adsorption, as the crystal changes (reaction: NH₃(g) → NH₂* + H*; face: (110); cover of the other sites: none; site: two bonded surface atoms)", "what_changes": "the crystal", "here": "GaAs, at two bonded surface atoms (bare Ga and bare As)"}], "method": {"slab": "The slab has 5 atomic layers, and was built at the bulk's r²SCAN+rVV10 lattice constants. Its lowest layer is held, as is the underside's ending of H. The top's reconstruction and cover were chosen, and weren't tested against others. For this record DFT relaxed all but the 24 held atoms of the slab's 72 (Ga₃₀As₃₀H₁₂), in a periodic cell of 11.98 by 11.30 Å at 90° (1.35 nm²) that is 25 Å high.", "dft": "Plane-wave PAW DFT in our DFT code, with a cutoff of 510 eV (around which the plane waves fade out), a 2×2 mesh of k-points shifted from Γ by 0.5 and 0.5 of a step, Gaussian smearing of 0.02 eV and a dipole correction. Each gas is one molecule in a box, at the same cutoff. Structures were converged on r²SCAN+rVV10's own forces, to 0.03 eV/Å unless a doubt says otherwise, by our optimiser, in which a learned potential only chooses the next point. Each energy is then a single point with a search for lower electronic states, magnetic ones included. The values in HSE06-D3(BJ), rev-vdW-DF2, RPBE and ωB97M-V are such single points on r²SCAN+rVV10's structures, and not those methods' own minima or saddles. RPBE has no dispersion term, so can put a state that dispersion binds, as it does a large adsorbed molecule, far too high.", "search": "Paths were searched with the potential PET-MAD (PET-MAD-S 1.6, learned from r²SCAN without spin), with D3(BJ) added. From 2 choices of reacting atoms it relaxed 96 poses with the bonds half made, tried to climb from 8 of them to saddles, and drove the bonds from 10 other starts, and found 5 paths, repeats included. The choices were of these sorts: NH₂ goes to the Ga atom and H to the As atom; NH₂ goes to the As atom and H to the Ga atom. One of the lowest paths was then tried in DFT. Each saddle has a negative curvature in DFT, and was followed down on both sides. A lower path, or another reaction altogether, may exist. Any barrier between the gas and the path's start wasn't searched for in DFT.", "zero_point_terms": "They are harmonic, from the vibrations of 10 atoms at and around the reacting bonds, with all the others held. Each is for r²SCAN+rVV10's own states, and needn't suit a method whose value is between others.", "warnings": "The optimiser's points go through the program's interface for dynamics, which can warn of a trajectory's energy whenever the search jumps to an unrelated structure. A real change of electronic state at a given structure shows against its single point, and is then listed as a doubt."}, "known_errors": ["This sort of step missed our check against measurements. Against 3 measured activation energies of hydrides' and HCl's sticking on Si(001) and Ge(001), with zero-point terms added and the lowest of our mechanisms for each, r²SCAN+rVV10 was off by 0.33 eV on average (98% of their mean size), and too low in each. On the same structures the error was 0.26 eV (77%) in HSE06-D3(BJ), 0.21 eV (62%) in rev-vdW-DF2, 0.19 eV (57%) in RPBE. An apparent activation energy of sticking is only a rough measure of the saddle's energy from the gas.", "In 94 random steps of this kind, a second search with two to four times the tries found a path more than 0.1 eV lower, or one with no barrier, in 6, where barriers averaged 1.0 eV. Six slower ones hadn't ended, and neither search can find a mechanism that wasn't among its routes.", "On our structures, mostly of non-metals, VASP's single points repeated 133 of r²SCAN+rVV10's barriers to 0.008 eV on average (1% of their mean size), and 159 reaction energies to 0.012 eV (1%). A finer k-mesh moved such values by under 0.01 eV on average (under 1%), and by 0.17 eV at most.", "Energies are electronic ones, extrapolated to no smearing, with no zero-point, thermal or entropy terms and no spin–orbit coupling. They hold for this slab and coverage, and the slab's size wasn't varied for this case."], "reacting_bonds": {"site_and_mechanism": "NH₂ goes to the Ga atom and H to the As atom", "bonds_to_form": ["N73–Ga5", "H74–As2"], "bonds_to_break": ["N73–H74"]}, "outcome": "One saddle was found on the path.", "values": [{"quantity": "barrier", "definition": "The energy of the saddle less that of the path's start.", "eV": {"r²SCAN+rVV10": 2.13, "HSE06-D3(BJ)": 2.22, "rev-vdW-DF2": 2.07, "RPBE": 2.1, "ωB97M-V": 2.32}, "agreement": "The slab's 4 methods with dispersion span 0.25 eV, or 12% of r²SCAN+rVV10's value.", "zero_point_term_to_add_eV": {"r²SCAN+rVV10": -0.21}}, {"quantity": "saddle's energy from the gas", "definition": "The energy of the saddle less that of the reactants apart. It's negative where the saddle lies below the gas's level.", "eV": {"r²SCAN+rVV10": 0.79, "HSE06-D3(BJ)": 0.86, "rev-vdW-DF2": 0.93, "RPBE": 1.39, "ωB97M-V": 0.99}, "agreement": "The slab's 4 methods with dispersion agree on the sign, and span 0.20 eV, or 25% of r²SCAN+rVV10's value. RPBE, without dispersion, has the same sign as r²SCAN+rVV10.", "zero_point_term_to_add_eV": {"r²SCAN+rVV10": -0.08}}, {"quantity": "reverse barrier", "definition": "The energy of the saddle less that of the path's end.", "eV": {"r²SCAN+rVV10": 1.0, "HSE06-D3(BJ)": 1.05, "rev-vdW-DF2": 0.97, "RPBE": 1.03, "ωB97M-V": 1.2}, "agreement": "The slab's 4 methods with dispersion span 0.23 eV, or 23% of r²SCAN+rVV10's value.", "zero_point_term_to_add_eV": {"r²SCAN+rVV10": -0.04}}, {"quantity": "adsorption energy", "definition": "The energy of the path's start less that of the reactants apart. It's negative where the gas binds, before it reacts. Only places near the reacting sites were searched.", "eV": {"r²SCAN+rVV10": -1.34, "HSE06-D3(BJ)": -1.35, "rev-vdW-DF2": -1.14, "RPBE": -0.71, "ωB97M-V": -1.33}, "agreement": "The slab's 4 methods with dispersion agree on the sign, and span 0.21 eV, or 16% of r²SCAN+rVV10's value. RPBE, without dispersion, has the same sign as r²SCAN+rVV10.", "zero_point_term_to_add_eV": {"r²SCAN+rVV10": 0.12}}, {"quantity": "reaction energy", "definition": "The energy of the path's end less that of the reactants apart. It's negative where the step releases energy. The product is the minimum in which this path ends, and may not be the lowest.", "eV": {"r²SCAN+rVV10": -0.21, "HSE06-D3(BJ)": -0.19, "rev-vdW-DF2": -0.03, "RPBE": 0.36, "ωB97M-V": -0.21}, "agreement": "The slab's 4 methods with dispersion agree on the sign, and span 0.18 eV, or 86% of r²SCAN+rVV10's value. RPBE, without dispersion, has the opposite sign to r²SCAN+rVV10.", "zero_point_term_to_add_eV": {"r²SCAN+rVV10": -0.04}}], "rate_constants": {"about": "log₁₀ of rates in s⁻¹ over one saddle at one site, by harmonic transition-state theory. Each takes its method's energies, and r²SCAN+rVV10's quantum vibrations of the atoms that the zero-point terms cover, with those under 50 cm⁻¹ raised to that. The spread is that of the methods with dispersion. It isn't the whole error, since tunnelling, other paths, anharmonic motion and the other atoms' entropy are left out. None is given where a barrier is too low for the theory, or from a molecule that the method binds by under 3kT. They haven't been checked against measurements, and aren't rates of growth or etching.", "tables": [{"of": "From the gas over the saddle. It's for a free site and an ideal gas at 1 Torr, and holds while adsorbed molecules mostly desorb again. None is given where they would mostly fill the site.", "rates": [{"celsius": 400, "log10_per_second": {"r²SCAN+rVV10": -3.1, "HSE06-D3(BJ)": -3.6, "rev-vdW-DF2": -4.1, "RPBE": -7.6, "ωB97M-V": -4.5}, "spread_in_decades": 1.4}, {"celsius": 550, "log10_per_second": {"r²SCAN+rVV10": -2.0, "HSE06-D3(BJ)": -2.5, "rev-vdW-DF2": -2.9, "RPBE": -5.7, "ωB97M-V": -3.2}, "spread_in_decades": 1.2}, {"celsius": 700, "log10_per_second": {"r²SCAN+rVV10": -1.2, "HSE06-D3(BJ)": -1.6, "rev-vdW-DF2": -2.0, "RPBE": -4.4, "ωB97M-V": -2.3}, "spread_in_decades": 1.1}]}, {"of": "From the path's start over the saddle. The molecule can desorb instead, so this doesn't rank gases by how readily they react.", "rates": [{"celsius": 400, "log10_per_second": {"r²SCAN+rVV10": -1.7, "HSE06-D3(BJ)": -2.3, "rev-vdW-DF2": -1.2, "RPBE": -1.4, "ωB97M-V": -3.0}, "spread_in_decades": 1.8}, {"celsius": 550, "log10_per_second": {"r²SCAN+rVV10": 1.0, "HSE06-D3(BJ)": 0.5, "rev-vdW-DF2": 1.4, "RPBE": 1.2, "ωB97M-V": -0.1}, "spread_in_decades": 1.5}, {"celsius": 700, "log10_per_second": {"r²SCAN+rVV10": 2.9, "HSE06-D3(BJ)": 2.5, "rev-vdW-DF2": 3.2, "RPBE": 3.1, "ωB97M-V": 2.0}, "spread_in_decades": 1.2}]}, {"of": "Backwards from the path's end over the saddle.", "rates": [{"celsius": 400, "log10_per_second": {"r²SCAN+rVV10": 5.2, "HSE06-D3(BJ)": 4.8, "rev-vdW-DF2": 5.4, "RPBE": 4.9, "ωB97M-V": 3.7}, "spread_in_decades": 1.7}, {"celsius": 550, "log10_per_second": {"r²SCAN+rVV10": 6.5, "HSE06-D3(BJ)": 6.1, "rev-vdW-DF2": 6.7, "RPBE": 6.3, "ωB97M-V": 5.3}, "spread_in_decades": 1.4}, {"celsius": 700, "log10_per_second": {"r²SCAN+rVV10": 7.4, "HSE06-D3(BJ)": 7.1, "rev-vdW-DF2": 7.6, "RPBE": 7.2, "ωB97M-V": 6.4}, "spread_in_decades": 1.2}]}]}, "states": {"about": "All of these are r²SCAN+rVV10's, unless a key names another method. An atom's number is its place in the cell, and a bonded neighbour is any atom within about 1.3 times the sum of the covalent radii, which at a saddle can be a mere contact. Energies count from the surface before the step, with any arriving gas far away. An imaginary wavenumber is from DFT's curvature along a direction that the optimiser's model gave, so its size is a lower limit. Stiff vibrations are the harmonic ones above 1300 cm⁻¹, of the atoms around the reacting bonds alone. A slab's gap and edges are those of the whole thin slab at its k-points, surface states and underside included, so they aren't the material's own. Those points omit Γ, so they can overstate even the slab's gap, and serve only to compare states. Where a molecule has no bound empty level, its LUMO is a state of its box. The dipole is the whole cell's, and is positive where its positive end is on top.", "in_order": [{"state": "the surface before the step", "is": "a minimum", "bonded_neighbours_Å": {"As2": "Ga5 2.42, Ga4 2.42, Ga14 2.47", "Ga5": "As17 2.41, As2 2.42, As3 2.42"}, "bader_charges_e": {"As2": -0.63, "Ga5": 0.68}, "gap_eV": {"r²SCAN+rVV10": 1.73, "HSE06-D3(BJ)": 2.11}, "band_edges_from_the_vacuum_eV": {"r²SCAN+rVV10": {"highest_filled": -5.48, "lowest_empty": -3.75}, "HSE06-D3(BJ)": {"highest_filled": -5.66, "lowest_empty": -3.54}}, "dipole_e_Å": -0.12}, {"state": "the arriving gas", "is": "a molecule of NH₃", "lengths_Å": {"N73–H74": 1.01}, "stiff_vibrations_per_cm": [1670, 1671, 3473, 3592, 3595], "bonded_neighbours_Å": {"N73": "H74 1.01, H75 1.01, H76 1.01", "H74": "N73 1.01"}, "bader_charges_e": {"N73": -1.05, "H74": 0.35}, "homo_lumo_gap_eV": {"r²SCAN+rVV10": 6.23, "HSE06-D3(BJ)": 6.76}}, {"state": "the path's start", "is": "a minimum", "energy_eV": -1.34, "lengths_Å": {"N73–Ga5": 2.09, "H74–As2": 3.62, "N73–H74": 1.02}, "stiff_vibrations_per_cm": [1628, 1643, 3337, 3415, 3534], "bonded_neighbours_Å": {"As2": "Ga4 2.41, Ga14 2.45, Ga5 2.45", "Ga5": "N73 2.09, As17 2.43, As3 2.45, As2 2.45", "N73": "H74 1.02, H76 1.02, H75 1.02, Ga5 2.09", "H74": "N73 1.02"}, "bader_charges_e": {"As2": -0.69, "Ga5": 0.88, "N73": -1.15, "H74": 0.41, "sum over the atoms from the gas": 0.09}, "gap_eV": {"r²SCAN+rVV10": 1.78, "HSE06-D3(BJ)": 2.16}, "dipole_e_Å": 0.28}, {"state": "the saddle", "is": "a saddle", "energy_eV": 0.79, "lengths_Å": {"N73–Ga5": 1.93, "H74–As2": 1.64, "N73–H74": 1.72}, "angles_deg": {"H74–N73–Ga5": 82, "N73–H74–As2": 121}, "imaginary_wavenumber_per_cm": 969, "stiff_vibrations_per_cm": [1479, 1543, 3463, 3566], "bonded_neighbours_Å": {"As2": "H74 1.64, Ga4 2.40, Ga14 2.44, Ga5 2.48", "Ga5": "N73 1.93, As17 2.42, As3 2.44, As2 2.48", "N73": "H76 1.01, H75 1.02, Ga5 1.93", "H74": "As2 1.64"}, "bader_charges_e": {"As2": -0.61, "Ga5": 0.99, "N73": -1.21, "H74": 0.1, "sum over the atoms from the gas": -0.37}, "gap_eV": {"r²SCAN+rVV10": 1.77, "HSE06-D3(BJ)": 2.16}, "dipole_e_Å": 0.04}, {"state": "the path's end", "is": "a minimum", "energy_eV": -0.21, "lengths_Å": {"N73–Ga5": 1.85, "H74–As2": 1.51, "N73–H74": 3.93}, "stiff_vibrations_per_cm": [1552, 2189, 3483, 3580], "bonded_neighbours_Å": {"As2": "H74 1.51, Ga4 2.43, Ga14 2.46, Ga5 2.56", "Ga5": "N73 1.85, As3 2.43, As17 2.48, As2 2.56", "N73": "H76 1.01, H75 1.01, Ga5 1.85", "H74": "As2 1.51"}, "bader_charges_e": {"As2": -0.29, "Ga5": 1.07, "N73": -1.26, "H74": -0.21, "sum over the atoms from the gas": -0.75}, "gap_eV": {"r²SCAN+rVV10": 1.79, "HSE06-D3(BJ)": 2.19}, "dipole_e_Å": -0.14}]}, "structures": {"about": "Positions in Å of the reacting groups and the atoms that hold them, with the vacuum along +z. The slab is periodic in its plane, so two bonded atoms may be printed a cell apart. The minima and saddles are r²SCAN+rVV10's.", "the path's start": "As2 4.00 1.17 15.49; As3 7.98 1.17 15.50; Ga4 2.00 2.33 14.83; Ga5 5.99 2.54 15.06; Ga14 4.00 -0.03 13.36; As17 5.99 4.14 13.23; N73 5.97 3.91 16.65; H74 5.91 3.45 17.55; H75 5.18 4.55 16.56; H76 6.81 4.49 16.64", "the saddle": "As2 4.00 1.37 15.13; As3 7.98 1.15 15.48; Ga4 1.88 2.42 14.77; Ga5 6.10 2.68 15.15; Ga14 3.99 -0.21 13.27; As17 6.03 4.20 13.27; N73 5.53 3.07 16.95; H74 4.50 1.72 16.65; H75 4.93 3.88 17.07; H76 6.24 3.09 17.68", "the path's end": "As2 4.04 1.44 15.13; As3 8.01 1.11 15.53; Ga4 1.84 2.41 14.81; Ga5 6.22 2.77 15.37; Ga14 4.00 -0.10 13.22; As17 6.00 4.11 13.30; N73 5.98 3.70 16.95; H74 3.83 0.48 16.28; H75 5.43 4.55 16.86; H76 6.84 3.95 17.42"}, "run_times": ["relaxations with the learned potential PET-MAD and D3(BJ) (72 atoms): 32 s on 8 vCPUs (AMD EPYC).", "search for the step's paths with the learned potential PET-MAD and D3(BJ) (76 atoms): 1,212 s on 16 vCPUs (AMD EPYC).", "r²SCAN+rVV10 relaxation in our DFT code, with the learned potential PET-MAD choosing the steps, 2 runs (72 to 76 atoms): 54 to 61 s each on 16 vCPUs (AMD EPYC).", "r²SCAN+rVV10 single point in our DFT code, with a search for lower electronic states, 5 runs (72 to 76 atoms): 107 to 315 s each on 16 vCPUs (AMD EPYC, Intel Xeon).", "r²SCAN+rVV10 relaxation of a molecule in our DFT code, with the learned potential PET-MAD choosing the steps (4 atoms): 12 s on 8 vCPUs (AMD EPYC).", "r²SCAN+rVV10 single point of a molecule in our DFT code, with a search for lower electronic states (4 atoms): 13 s on 8 vCPUs (AMD EPYC).", "r²SCAN+rVV10 search for saddles and their ends in our DFT code, with the learned potential PET-MAD choosing the steps (76 atoms): 710 s on 16 vCPUs (Intel Xeon).", "rev-vdW-DF2 single point of a molecule in our DFT code, with a search for lower electronic states (4 atoms): 10 s on 8 vCPUs (AMD EPYC).", "RPBE single point of a molecule in our DFT code, with a search for lower electronic states (4 atoms): 6 s on 8 vCPUs (AMD EPYC).", "HSE06-D3(BJ) single point of a molecule in our DFT code, with a search for lower electronic states (4 atoms): 11 s on 8 vCPUs (AMD EPYC).", "ωB97M-V single point of a molecule in our DFT code, with a search for lower electronic states (4 atoms): 32 s on 8 vCPUs (AMD EPYC).", "rev-vdW-DF2 single point in our DFT code, with a search for lower electronic states (72 atoms): 115 s on 16 vCPUs (Intel Xeon).", "RPBE single point in our DFT code, with a search for lower electronic states (72 atoms): 56 s on 16 vCPUs (AMD EPYC).", "HSE06-D3(BJ) single point in our DFT code, with a search for lower electronic states (72 atoms): 862 s on 16 vCPUs (Intel Xeon).", "ωB97M-V single point in our DFT code, with a search for lower electronic states (72 atoms): 2,926 s on 16 vCPUs (AMD EPYC).", "rev-vdW-DF2 single points on 3 structures in our DFT code, with a search for lower electronic states (76 atoms): 591 s on 16 vCPUs (Intel Xeon).", "RPBE single points on 3 structures in our DFT code, with a search for lower electronic states (76 atoms): 419 s on 16 vCPUs (Intel Xeon).", "HSE06-D3(BJ) single points on 3 structures in our DFT code, with a search for lower electronic states (76 atoms): 64 s on one H100.", "ωB97M-V single points on 3 structures in our DFT code, with a search for lower electronic states (76 atoms): 221 s on one H100.", "r²SCAN+rVV10 force constants by finite differences in our DFT code, 4 runs (72 to 76 atoms): 800 to 2,659 s each on 16 vCPUs (Intel Xeon).", "r²SCAN+rVV10 force constants by finite differences in our DFT code (4 atoms): 40 s on 8 vCPUs (AMD EPYC)."]}